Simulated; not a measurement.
{"formula": "YAlTe3", "space_group": "Ama2", "property": "electronic permittivity and Born charges", "method": {"name": "HSE06 perturbation theory, with the ions held, on the structure from r²SCAN+rVV10", "program": "dft", "known_error": "In our tests of HSE06 on 19 crystals without moments, the electronic permittivity was typically 2% from the measured one, and at worst 35% too low."}, "notes": ["The indices and the reflectance, at normal incidence, hold well below the gap and above the vibrations, and the polarisability is by Clausius and Mossotti's relation. A single permittivity is a mean over directions, and the single index and the reflectance follow from the mean electronic permittivity. The principal indices are listed lowest first, and the birefringence is their spread.", "Tensors have x along a and y in the plane of a and b, and a Born tensor is that of the atom at its site's listed position, with a row for each direction of the field. An element's sites are numbered in the structure's order.", "The structure's stability wasn't tested in HSE06.", "The values leave out spin–orbit coupling.", "The remaining notes are on the crystal's structure and ground state.", "The gap in r²SCAN+rVV10 is typically 20 to 30% too narrow, by our tests.", "With spin–orbit coupling a gap in r²SCAN+rVV10 is usually too narrow, so it needn't be nearer the real one than the gap without."], "caution": "Some of these results are doubtful; see the notes after them.", "structure": {"cell": {"a": 4.271, "b": 23.837, "c": 7.096}, "sites": [["Y", "4b", 0.25, 0.1685, 0], ["Al", "4b", 0.25, 0.3772, 0.0767], ["Te", "4b", 0.25, 0.0705, 0.7181], ["Te", "4b", 0.25, 0.2771, 0.24], ["Te", "4b", 0.25, 0.393, 0.7169]], "relaxed_in": "r²SCAN+rVV10", "starting_structure": "a calculated one from the Alexandria database"}, "values": {"electronic_permittivity": 6.39, "refractive_index": 2.53, "principal_refractive_indices": [2.281, 2.639, 2.649], "birefringence": 0.367, "reflectance_below_the_gap": 0.188, "electronic_polarisability_Å3_per_formula_unit": 27.7, "electronic_permittivity_tensor": [[6.96, 0, 0], [0, 5.2, 0], [0, 0, 7.01]], "born_charges_e": [{"site": "Y", "mean": 3.43, "tensor": [[3.99, 0, 0], [0, 2.35, 0.7], [0, -0.02, 3.95]]}, {"site": "Al", "mean": 2.33, "tensor": [[2.68, 0, 0], [0, 1.32, 0.2], [0, -0.31, 3.0]]}, {"site": "Te1", "mean": -1.62, "tensor": [[-2.38, 0, 0], [0, -0.77, -0.15], [0, -0.27, -1.71]]}, {"site": "Te2", "mean": -2.1, "tensor": [[-1.96, 0, 0], [0, -2.08, -0.35], [0, -0.56, -2.26]]}, {"site": "Te3", "mean": -2.04, "tensor": [[-2.33, 0, 0], [0, -0.82, -0.38], [0, -0.68, -2.98]]}]}, "ground_state": {"method": "r²SCAN+rVV10", "program": "dft", "energy_above_hull_meV_per_atom": 38, "magnetic_order": "none"}, "notes_on_the_results": {"notes": ["Those differ slightly, which adds to the error of any difference between the runs, and can by itself fail a check.", "The field's k-mesh was a little too coarse. So HSE06's response is corrected by two thirds of the change that r²SCAN shows from that mesh to a converged one, since HSE06's electronic permittivity changed by about that share in our tests. Uncorrected, the mean electronic permittivity is 6.24.", "Light that passes straight through the layers has indices of 2.639 and 2.649, which differ by 0.010.", "Where the gap without exact exchange is narrow or closed, as it is here, HSE06's electronic permittivity can be far off.", "The remaining notes are on the crystal's structure and ground state.", "In a separate calculation of its elastic constants at 0 K, a strain lowered the structure's energy, so it came out mechanically unstable. These values are for it undistorted."]}, "run_times": {"this_property": ["HSE06 single point (10 atoms, 25 k-points): 24 s on 16 vCPUs (AMD EPYC).", "HSE06 DFPT permittivity and Born charges with their ground state (10 atoms, 25 k-points): 19 min on 32 vCPUs (AMD EPYC).", "r²SCAN DFPT permittivity and Born charges with their ground state (10 atoms, 25 k-points): 56 s on 16 vCPUs (AMD EPYC).", "r²SCAN DFPT permittivity and Born charges with their ground state (10 atoms, 60 k-points, 180-point k-mesh for the density and further k-points of its own for the field's response): 84 s on 16 vCPUs (AMD EPYC).", "Together these used 11 vCPU-hours."]}}